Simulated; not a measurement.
{"formula": "MnNbVO6", "space_group": "Pca2_1", "property": "refractive index and optical absorption", "method": {"name": "r²SCAN+U by independent particles, moved to HSE06's gap, without excitons, local fields, phonons or spin–orbit coupling", "program": "dft", "known_error": "We have no test on magnets, and in our tests on 54 other crystals with direct gaps over 1.2 eV, it missed the refractive index measured below the gap by 3% on average."}, "notes": ["In a magnet one shift for all transitions is crude, and those within an ion's own shell, which colour many such crystals, are missing.", "The onsets share the error of HSE06's gap. In our tests on 44 magnetic insulators of 3d metals, HSE06 missed the measured gap, mostly an edge of absorption, by 0.7 eV on average, and was usually too wide.", "Coordinates of k are in the reciprocal axes of the conventional cell.", "The remaining notes are on the crystal's structure and ground state.", "In our tests on oxides of divalent Mn or Ni, the gap in r²SCAN with a U was mostly too narrow, by up to 1.8 eV.", "r²SCAN+U can choose the wrong magnetic order, or give one to a crystal that really has none."], "caution": "The crystal's structure or ground state is in some doubt; see the notes after the results.", "structure": {"cell": {"a": 5.678, "b": 14.094, "c": 4.964}, "sites": [["Mn", "4a", 0.0657, 0.2371, 0], ["Nb", "4a", 0.0604, 0.592, 0.0067], ["V", "4a", 0.0702, 0.9177, 0.9932], ["O", "4a", 0.1075, 0.9958, 0.6443], ["O", "4a", 0.1234, 0.1581, 0.355], ["O", "4a", 0.1282, 0.5057, 0.3312], ["O", "4a", 0.1393, 0.3242, 0.6607], ["O", "4a", 0.1497, 0.6569, 0.6841], ["O", "4a", 0.1559, 0.855, 0.2842]], "relaxed_in": "r²SCAN+U (U = 1.7 eV on Mn and 1 eV on V)", "starting_structure": "a calculated one from the Open Quantum Materials Database"}, "values": {"refractive_index_at_long_wavelengths": 2.5, "electronic_permittivity": 6.23, "refractive_index_at_589_nm": 2.81, "refractive_index_at_589_nm_by_polarisation": {"along a": 2.66, "along b": 2.9, "along c": 2.86}, "birefringence_at_long_wavelengths": 0.19, "birefringence_at_589_nm": 0.248, "abbe_number": null, "onset_of_direct_absorption_at_1_per_μm_eV": 2.3, "onset_above_band_gap_eV": 0.2, "onset_of_direct_absorption_at_10_per_μm_eV": 2.49, "direct_absorption_at_589_nm_per_μm": 0, "efficiency_of_an_ideal_solar_cell_0.5_μm_thick_by_direct_absorption_percent": 14.9}, "ground_state": {"method": "r²SCAN+U", "program": "dft", "energy_above_hull_meV_per_atom": 11, "magnetic_order": "ferromagnetic", "kind_of_order_is_decided_in_this_method": false}, "notes_on_the_results": {"notes": ["Every transition is moved up by 0.82 eV, which makes the least direct gap 2.26 eV, as in HSE06. The band gap in HSE06 is 2.10 eV, and without phonons nothing is absorbed between the two.", "The transition across r²SCAN+U's least direct gap, at a point near k = (0.22, 0, 0.18), is forbidden or nearly so: its Kane energy 2|p|²/m is under 0.01 eV. The first transition at that point whose mean Kane energy is 1 eV or more lies 2.28 eV higher.", "The polarisations' onsets lie close together: their spread, from where one reaches 1 per μm to where all do, is 0.02 eV.", "Up to 9 eV, the mean ε₂, smoothed by 0.1 eV, has peaks of 4.0 at 3.0 eV, 5.8 at 5.3 eV and 6.4 at 6.6 eV.", "The mean index rises by 0.3197 from 656 to 486 nm, for an Abbe number of 5.7, which doesn't count, since the crystal absorbs at or near those wavelengths.", "Sunlight (AM1.5G) offers 12.5 mA/cm² above the band gap of 2.10 eV, of which a film 500 nm thick on a mirror, with no reflection at its front, absorbs 9.0 by direct transitions. With only the radiative loss of a perfect absorber with that gap, a film's efficiency would be 14.9%.", "The remaining notes are on the crystal's structure and ground state.", "The magnetic order is undecided, since the lowest states are too close to rank with confidence."]}, "run_times": {"this_property": ["HSE06 single point with band energies (36 atoms, 18 k-points, bands at 9 k-points, spin-polarised): 2.5 min on 16 vCPUs (AMD EPYC).", "r²SCAN+U single point with independent-particle optics (36 atoms, 100 k-points, 50-point k-mesh for the optics, 317 bands, k·p interpolation between the k-points, spin-polarised): 2.7 min on 16 vCPUs (AMD EPYC).", "r²SCAN+U single point with independent-particle optics (36 atoms, 100 k-points, 1 k-point for the optics, 104 empty bands, spin-polarised): 2.5 min on 16 vCPUs (AMD EPYC).", "Together these used 2.0 vCPU-hours."]}}